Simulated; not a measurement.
{"formula": "BaCu3Ga", "space_group": "Imma", "property": "plasma frequency and Fermi velocity", "method": {"name": "r²SCAN", "program": "The DFT code and BoltzTraP2 26.3.1", "known_error": "In our tests on 28 metals, its plasma frequencies missed the measured ones by 13% in the median and were mostly too high, most of all in the magnets Fe and FeSn, at 1.7 and 2.6 times the measured."}, "notes": ["BoltzTraP2 interpolated the bands from 1352 irreducible k-points. The sums over the Fermi surface are at 300 K, without spin–orbit coupling. The plasma frequency is Drude's, unscreened. All electrons are taken to have one mean free path λ, which isn't calculated. Correlations that make electrons heavier are left out."], "structure": {"cell": {"a": 5.741, "b": 9.126, "c": 7.696}, "sites": [["Ba", "4e", 0, 0.25, 0.4143], ["Cu", "4e", 0, 0.25, 0.8829], ["Cu", "8g", 0.25, 0.5659, 0.25], ["Ga", "4a", 0, 0, 0]], "relaxed_in": "r²SCAN", "starting_structure": "a calculated one from the Alexandria database"}, "values": {"plasma_frequency_eV": 3.35, "rms_fermi_velocity_1e5_m_per_s": 4.74, "resistivity_times_mean_free_path_1e-16_ohm_m2": 21.8, "lowest_plasma_frequency_eV": 3.09, "highest_plasma_frequency_eV": 3.53, "resistivity_times_mean_free_path_along_best_axis_1e-16_ohm_m2": 19.5, "resistivity_times_mean_free_path_along_worst_axis_1e-16_ohm_m2": 24.9}, "ground_state": {"method": "r²SCAN", "program": "dft", "energy_above_hull_meV_per_atom": 67, "magnetic_order": "none"}, "notes_on_the_results": {"notes": ["The plasma frequency is 3.53 eV along a, 3.41 along b and 3.09 along c, with a root mean square of 3.35. On their own k-mesh, these sums have 0.38 states per eV and atom at the Fermi level.", "The resistivity times λ is 19.5 × 10⁻¹⁶ Ω m² along a, 21.6 along b and 24.9 along c, with a harmonic mean of 21.8."]}, "run_times": {"this_property": ["r²SCAN single point with band energies, 8 runs (10 atoms, 256 k-points): from 9 s (bands at 71 k-points) to 46 s (bands at 320 k-points) on 16 vCPUs, summing to 3.0 min.", "BoltzTraP2, band interpolation and Boltzmann transport, 4 runs (10 atoms, 5 bands): from 3 s (71 irreducible k-points) to 11 s (1,352 irreducible k-points) on 4 vCPUs (AMD EPYC), summing to 21 s.", "Together these used 49 vCPU-minutes."]}}